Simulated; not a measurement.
{"formula": "C12H10CrO6", "space_group": "P2_1", "property": "Bader charges", "method": {"name": "r²SCAN+rVV10, with Bader's analysis of the density", "program": "our DFT code", "known_error": "In our tests on over 100 crystals, our DFT code's and VASP's mean charges of an element differed by 0.01 e in the median, and by about 0.3 e at most, in perchlorates, where our DFT code's match a calculation with all the electrons."}, "notes": ["Sites are numbered by element in the order of the structure's list, and are given only where an element's atoms differ by 0.05 e or more.", "A Bader charge is not an oxidation state: in a salt it's usually smaller, and in an alloy it also counts how the atoms share the space.", "Our own script averages the atoms' charges, and gives any maximum of the density on a bond between two like atoms of a non-metal or metalloid to those atoms.", "The remaining notes are on the crystal's structure and ground state.", "In a crystal of molecules, the gap in r²SCAN+rVV10 was typically 35 to 45% narrower than by G₀W₀ in our tests."], "structure": {"cell": {"a": 6.454, "b": 13.501, "c": 7.006, "beta": 104.11}, "sites": [["Cr", "2a", 0.2023, -0.0044, 0.0291], ["H", "2a", 0.0855, 0.8376, 0.5836], ["H", "2a", 0.0768, 0.7068, 0.5507], ["H", "2a", 0.1461, 0.7848, 0.3701], ["H", "2a", 0.2596, 0.1387, 0.7254], ["H", "2a", 0.351, 0.9637, 0.6588], ["H", "2a", 0.3352, 0.4332, 0.5278], ["H", "2a", 0.3369, 0.2119, 0.3621], ["H", "2a", 0.3602, 0.2072, 0.0577], ["H", "2a", 0.4631, 0.6976, 0.41], ["H", "2a", 0.5221, 0.8558, 0.9412], ["C", "2a", 0.0432, 0.5518, 0.113], ["C", "2a", 0.0746, 0.8738, 0.9867], ["C", "2a", 0.1059, 0.0131, 0.2507], ["C", "2a", 0.1582, 0.7749, 0.5274], ["C", "2a", 0.3452, 0.0917, 0.8436], ["C", "2a", 0.3565, 0.4026, 0.6774], ["C", "2a", 0.3965, 0.9937, 0.806], ["C", "2a", 0.4038, 0.1318, 0.0353], ["C", "2a", 0.4496, 0.4701, 0.8403], ["C", "2a", 0.4936, 0.9332, 0.9647], ["C", "2a", 0.494, 0.6994, 0.5698], ["C", "2a", 0.5082, 0.0717, 0.194], ["O", "2a", 0.0106, 0.2979, 0.0457], ["O", "2a", 0.0446, 0.0267, 0.3912], ["O", "2a", 0.193, 0.5916, 0.2049], ["O", "2a", 0.3033, 0.3181, 0.7043], ["O", "2a", 0.3782, 0.7726, 0.6344], ["O", "2a", 0.4336, 0.6015, 0.6182]], "relaxed_in": "r²SCAN+rVV10", "starting_structure": "a measured one from the Crystallography Open Database"}, "values": {"mean_charges_e": {"Cr": 1.18, "H": 0.09, "C": 0.42, "O": -1.19}, "charges_of_unlike_sites_e": {"H1": 0.05, "H2": 0.05, "H3": 0.04, "H4": 0.12, "H5": 0.11, "H6": 0.08, "H7": 0.07, "H8": 0.12, "H9": 0.09, "H10": 0.13, "C1": 0.88, "C2": 0.85, "C3": 0.84, "C4": 0.45, "C5": -0.09, "C6": 1.03, "C7": -0.08, "C8": -0.09, "C9": -0.13, "C10": -0.11, "C11": 1.01, "C12": 0.54, "O1": -1.22, "O2": -1.23, "O3": -1.22, "O4": -1.18, "O5": -1.15, "O6": -1.15}, "mean_basin_volumes_Å3": {"Cr": 9.0, "H": 6.2, "C": 9.4, "O": 17.4}}, "ground_state": {"method": "r²SCAN+rVV10", "program": "our DFT code", "energy_above_hull_meV_per_atom": 366, "magnetic_order": "none"}, "notes_on_the_results": {"notes": ["The basins leave out 3% of the cell, where the density is under 0.001 electrons per bohr³.", "The remaining notes are on the crystal's structure and ground state.", "Its volume ends 9% smaller than in the measured structure from which it began. The calculation leaves out thermal and zero-point expansion."]}, "run_times": {"this_property": ["Our DFT code, r²SCAN+rVV10 single point with Bader charges (58 atoms, 72 k-points): 37 s on 16 vCPUs (AMD EPYC)."]}}